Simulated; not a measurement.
{"formula": "Zn2TiON2", "space_group": "Cmc2_1", "property": "spin–orbit splittings at the band edges", "method": {"name": "r²SCAN with spin–orbit coupling", "program": "dft", "known_error": "In our tests on 11 semiconductors with no atom heavier than tellurium, r²SCAN's split-off energies were typically 5% under the measured ones (in Carrier and Wei, arXiv:cond-mat/0403409), while its gaps are usually too narrow, and its spin splittings have had only one test against measurement (Sakano et al., arXiv:1205.3005)."}, "notes": ["The bands, and so the gap, were made self-consistent with spin–orbit coupling, with no atom moved.", "Coordinates of k are in the reciprocal axes of the conventional cell.", "The remaining notes are on the crystal's structure and ground state.", "The gap in r²SCAN is typically 20 to 30% too narrow, by our tests."], "structure": {"cell": {"a": 9.656, "b": 5.635, "c": 5.343}, "sites": [["Zn", "8b", 0.1786, 0.1464, 0], ["Ti", "4a", 0, 0.3331, 0.4812], ["O", "4a", 0, 0.3497, 0.8424], ["N", "8b", 0.1566, 0.1797, 0.3675]], "relaxed_in": "r²SCAN", "starting_structure": "a calculated one, made by putting other elements into a structure from the Materials Project or the Crystallography Open Database and relaxing it with the learned potential PET-OMat"}, "values": {"r²SCAN_gap_without_the_coupling_eV": 2.33, "r²SCAN_gap_with_the_coupling_eV": 2.32, "valence_top_at": "near k = (1, 0.17, 0)", "conduction_bottom_at": "zone-boundary point k = (1, 0, 0)", "valence_spin_splitting_meV": 15, "valence_spin_splitting_coefficient_α_eV_Å": "under 0.05", "conduction_spin_splitting_meV": 0, "conduction_spin_splitting_coefficient_α_eV_Å": "under 0.05"}, "ground_state": {"method": "r²SCAN", "program": "dft", "energy_above_hull_meV_per_atom": 18, "magnetic_order": "none"}, "notes_on_the_results": {"notes": ["Without the coupling, neither edge is a threefold level that lies clear of the other bands, so no split-off energy is given.", "Spins at the valence edge: the band's two branches lie 15 meV apart. The edge lies 0.186 Å⁻¹ from the zone-boundary point k = (1, 0, 0), where time reversal makes them meet, and 12 meV higher than the band there. Near that point they have no splitting that is linear in k, or one with a coefficient under 0.05 eV Å. The fit gives about 0.046, which is too small to be resolved here.", "Spins at the conduction edge: the band's two branches lie within 1 meV of each other. Near the zone-boundary point k = (1, 0, 0) they have no splitting that is linear in k, or one with a coefficient under 0.05 eV Å. The fit gives about 0.022, which is too small to be resolved here."]}, "run_times": {"this_property": ["r²SCAN+SOC single point with band energies (12 atoms, 72 k-points, with a search for the band edges over many further k-points): 27 s on 16 vCPUs (AMD EPYC)."]}}